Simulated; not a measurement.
{"formula": "Au2TiTe3", "space_group": "C2/m", "property": "spin–orbit splittings at the band edges", "method": {"name": "r²SCAN with spin–orbit coupling", "program": "dft", "known_error": "In our tests on 11 semiconductors with no atom heavier than tellurium, r²SCAN's split-off energies were typically 5% under the measured ones (in Carrier and Wei, arXiv:cond-mat/0403409), while its gaps are usually too narrow, and its spin splittings have had only one test against measurement (Sakano et al., arXiv:1205.3005)."}, "notes": ["The bands, and so the gap, were made self-consistent with spin–orbit coupling, with no atom moved.", "The crystal has an inversion, which with time reversal keeps every level twofold, so no band's spins are split.", "Coordinates of k are in the reciprocal axes of the conventional cell.", "The remaining notes are on the crystal's structure and ground state.", "Without spin–orbit coupling, a narrow gap in r²SCAN+rVV10 of a compound of Sb, Te, Hg or Tl can be too wide as well as too narrow."], "values": {"r²SCAN_gap_without_the_coupling_eV": 0.09, "r²SCAN_gap_with_the_coupling_eV": 0.08, "valence_top_at": "near k = (0, 0.17, 0)", "conduction_bottom_at": "near k = (0.17, 0, 0.42)", "valence_spin_splitting_meV": 0, "valence_spin_splitting_coefficient_α_eV_Å": 0, "conduction_spin_splitting_meV": 0, "conduction_spin_splitting_coefficient_α_eV_Å": 0}, "structure": {"cell": {"a": 20.279, "b": 4.127, "c": 7.337, "beta": 94.14}, "sites": [["Au", "4i", 0.0457, 0, 0.1565], ["Au", "4i", 0.2947, 0, 0.5498], ["Ti", "4i", 0.3538, 0, 0.9318], ["Te", "4i", 0.0983, 0, 0.8307], ["Te", "4i", 0.2437, 0, 0.1884], ["Te", "4i", 0.4244, 0, 0.6203]], "relaxed_in": "r²SCAN+rVV10", "starting_structure": "a guess, made by putting other elements into another crystal's structure, and relaxing or resizing it with learned potentials"}, "ground_state": {"method": "r²SCAN+rVV10", "program": "dft", "energy_above_hull_meV_per_atom": 67, "magnetic_order": "none"}, "notes_on_the_results": {"notes": ["Without the coupling, neither edge is a threefold level that lies clear of the other bands, so no split-off energy is given."]}, "run_times": {"this_property": ["r²SCAN single point, 2 runs (12 atoms): 14 s (36 k-points) and 16 s (135 k-points) on 4 vCPUs (AMD EPYC).", "r²SCAN single point with band energies, 3 runs (12 atoms, 100 k-points): from 11 s (bands at 45 k-points) to 18 s (bands at 132 k-points) on 16 vCPUs (AMD EPYC), summing to 41 s.", "r²SCAN+SOC single point with band energies (12 atoms, 60 k-points, with a search for the band edges over many further k-points): 24 s on 16 vCPUs (AMD EPYC).", "Together these used 19 vCPU-minutes."]}}